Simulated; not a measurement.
{"formula": "Rb2SrUTe4", "space_group": "P2/m", "property": "electric field gradients and quadrupole couplings", "method": {"name": "r²SCAN+rVV10", "program": "dft", "known_error": "In our tests on 74 crystals, none a known magnet or with a U, 83 quadrupole couplings lay typically 10% from the measured ones, but small ones can be far off, and in four salts with nearly degenerate d orbitals Fe's Mössbauer splittings were mostly 1.6 to 3 times too large."}, "notes": ["The gradients are for atoms at rest. Vzz is the tensor's principal value of largest size. A coupling is the size of eQVzz/h, for the isotope's tabulated quadrupole moment Q (Stone, IAEA, INDC(NDS)-0833, 2021). A site's number counts its element's sites in the structure's order.", "Spin–orbit coupling is left out, which can move the gradients at and beside U and Te. In our tests it moved some heavy elements' by next to nothing, and Bi's in Bi₂Se₃ by over half.", "The gradients are those of the magnetic state, whose order, uneven filling of the orbitals or slight distortion can give a site a gradient or an asymmetry that the structure's symmetry forbids. Where it makes a site's atoms differ, the largest is given. An NQR line leaves out the hyperfine field of that order, which would split it.", "The remaining notes are on the crystal's structure and ground state.", "A partly filled 5f shell has several states in r²SCAN, and a calculation can end in one that is up to 0.1 eV per atom above the lowest, with another gap and another ranking of the magnetic orders.", "The ground state's moments on uranium are the spins alone, without the orbital moments that spin–orbit coupling brings. The real moments on uranium, and their order, may be quite different, or they may vanish.", "With spin–orbit coupling a gap in r²SCAN+rVV10 is usually too narrow, so it needn't be nearer the real one than the gap without.", "r²SCAN+rVV10 can choose the wrong magnetic order, or give one to a crystal that really has none."], "caution": "Some of these results are doubtful; see the notes after them.", "structure": {"cell": {"a": 8.087, "b": 4.673, "c": 8.795, "beta": 107.55}, "sites": [["Rb", "1a", 0, 0, 0], ["Rb", "1e", 0.5, 0.5, 0], ["Sr", "1f", 0, 0.5, 0.5], ["U", "1g", 0.5, 0, 0.5], ["Te", "2m", 0.2598, 0, 0.7077], ["Te", "2n", 0.2817, 0.5, 0.2961]], "relaxed_in": "r²SCAN+rVV10", "starting_structure": "a calculated one from the Alexandria database"}, "values": {"sites": {"Rb1": {"Vzz_1e21_V_per_m2": -2.39, "asymmetry": 0.25, "Vzz_axis": "at 44° to its shortest bond (to Te)", "isotope": "87Rb", "quadrupole_coupling_size_MHz": 7.7, "highest_NQR_line_MHz": 3.89}, "Rb2": {"Vzz_1e21_V_per_m2": -3.24, "asymmetry": 0.37, "Vzz_axis": "at 44° to its shortest bond (to Te)", "isotope": "87Rb", "quadrupole_coupling_size_MHz": 10.5, "highest_NQR_line_MHz": 5.35}, "Sr": {"Vzz_1e21_V_per_m2": 1.44, "asymmetry": 0.86, "isotope": "87Sr", "quadrupole_coupling_size_MHz": 10.6, "highest_NQR_line_MHz": 1.66}, "U": {"Vzz_1e21_V_per_m2": null}, "Te1": {"Vzz_1e21_V_per_m2": 5.95, "asymmetry": 0.61}, "Te2": {"Vzz_1e21_V_per_m2": -5.51, "asymmetry": 0.01}}}, "ground_state": {"method": "r²SCAN+rVV10", "program": "dft", "energy_above_hull_meV_per_atom": 1, "magnetic_order": "ferromagnetic"}, "notes_on_the_results": {"notes": ["In 10²¹ V/m², Vzz comes out as −6.29 (asymmetry 0.59) at U. That isn't given as a value, since the f shell may be partly filled, and this calculation can't be relied on for which of its orbitals are filled.", "Where the asymmetry is near 1, Vzz's sign and axis say little.", "The remaining notes are on the crystal's structure and ground state.", "In r²SCAN+rVV10, a gap as narrow as this crystal's is often half the real one, or less."]}, "run_times": {"this_property": ["r²SCAN+rVV10 single point with electric field gradients (8 atoms, 288 k-points, spin-polarised): 11 min on 16 vCPUs (Intel Xeon)."]}}